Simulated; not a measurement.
{"material": "amorphous Ge₃Sb₂Te₆", "nominal_atomic_percent": {"Ge": 27.27, "Sb": 18.18, "Te": 54.55}, "how_its_cells_were_made": "A learned potential (a NEP) cooled 6 melts of about 99 atoms (starting temperature 1200 K) at 0.7 to 6.3 K/ps, under 0.3 GPa, and another, PET-MAD, annealed them. VASP, in r²SCAN+rVV10 without spin, then relaxed each glass's atoms and volume at 0 K. The melts were cooled under a load, which was chosen to bring six trial glasses near their measured densities. So fast a quench leaves more disorder than a real glass has, and the composition may really crystallise or unmix.", "remarks": ["Some of these results are doubtful; see the notes after them."], "cell": "Number 3 of 5. One cell's values scatter about the glass's.", "atoms_in_the_cell": {"Ge": 27, "Sb": 18, "Te": 54}, "structure": {"method": "A learned potential's quench, last relaxed in r²SCAN+rVV10 by our DFT code.", "cubic_cell_side_angstrom": 14.798, "positions_angstrom": {"Ge": [[12.27, 9.04, 13.67], [5.13, 10.2, 13.53], [13.77, 12.23, 13.94], [2.57, 9.98, 10.86], [5.62, 14.32, 11.47], [4.98, 4.1, 5.18], [8.65, 3.77, 3.19], [3.21, 12.88, 3.89], [3.08, 6.93, 8.01], [11.8, 5.24, 5.21], [11.19, 5.41, 10.31], [13.25, 0.32, 2.24], [2.07, 13.84, 7.62], [2.93, 7.02, 5.58], [5.24, 12.64, 5.36], [10.58, 8.78, 6.31], [5.69, 7.47, 10.83], [3.19, 11.98, 14.05], [8.93, 0.77, 10.62], [11.74, 8.01, 2.57], [0.1, 9.19, 7.34], [9.11, 8.89, 9.85], [5.43, 0.56, 7.78], [12.84, 10.0, 5.99], [10.61, 0.53, 1.93], [8.86, 11.03, 13.12], [8.76, 0.41, 13.08]], "Sb": [[10.84, 6.0, 0.8], [13.54, 12.84, 9.8], [8.08, 13.3, 9.45], [2.06, 3.05, 8.25], [12.98, 14.33, 5.8], [11.6, 7.84, 9.27], [6.04, 11.7, 2.1], [3.98, 3.37, 11.95], [1.86, 4.28, 2.51], [10.46, 3.67, 8.39], [0.37, 6.25, 12.31], [7.69, 2.69, 14.06], [11.48, 11.68, 3.67], [4.96, 6.7, 1.82], [9.04, 13.33, 6.55], [12.77, 1.45, 12.94], [2.2, 14.5, 0.08], [9.0, 5.3, 11.87]], "Te": [[4.44, 9.0, 8.84], [8.51, 9.93, 7.47], [1.08, 12.64, 5.36], [1.6, 4.75, 5.31], [13.44, 7.06, 4.34], [13.44, 4.32, 11.15], [13.17, 10.14, 1.94], [6.92, 9.97, 11.42], [8.13, 6.03, 2.04], [4.79, 1.18, 13.64], [5.46, 6.12, 13.75], [1.04, 10.47, 13.64], [4.33, 4.72, 8.72], [13.97, 2.26, 0.62], [3.42, 12.61, 11.38], [12.97, 3.95, 7.13], [1.92, 9.41, 5.39], [14.3, 0.39, 8.23], [2.11, 6.99, 1.96], [5.46, 6.77, 5.06], [7.77, 6.57, 9.33], [11.79, 11.95, 7.6], [0.11, 13.08, 1.52], [0.59, 6.97, 8.75], [10.5, 0.88, 5.85], [11.33, 1.31, 9.82], [10.45, 3.45, 13.75], [11.29, 3.69, 3.11], [13.72, 6.9, 14.65], [2.83, 1.29, 10.34], [9.35, 12.98, 2.35], [7.75, 1.65, 1.92], [13.17, 9.21, 11.1], [14.32, 1.6, 4.26], [0.06, 14.2, 12.36], [3.24, 1.31, 6.3], [7.44, 2.88, 10.51], [7.11, 13.17, 13.54], [6.59, 10.57, 4.62], [11.01, 14.28, 14.19], [4.74, 3.85, 2.34], [3.63, 0.24, 2.5], [10.14, 11.95, 10.84], [9.63, 6.29, 6.23], [9.75, 9.37, 3.77], [3.28, 10.85, 2.22], [1.63, 3.94, 13.48], [9.84, 7.8, 13.48], [6.9, 9.49, 0.64], [6.72, 0.03, 5.31], [1.0, 11.29, 8.87], [4.72, 12.64, 7.89], [3.5, 8.07, 13.28], [7.69, 3.47, 5.58]]}}, "density": {"method": "The volume that VASP's r²SCAN+rVV10 gave after the learned potential's quench.", "known_error": "It was about 4% under the measured density in 32 chalcogenide glasses and films.", "g_per_cm3": 5.66}, "thermal_conductivity": {"method": "Calculated by the harmonic theory of Allen and Feldman, in r²SCAN+rVV10 without spin, by our plane-wave PAW DFT code. That relaxed the cell's atoms again at its volume, to 0.003 eV/Å, and found its force constants by perturbation theory, at 300 eV and Γ. They were interpolated to 4×4×4 wavevectors. The long-ranged forces of the Born charges are left out in this cell, where the filled and empty levels at that k-point, which may be a defect's, lie within 0.5 eV, and the levels there are smeared by 0.05 eV. A mode's diffusivity sums its couplings to the others by the heat flux, and we gave that sum's delta function a Gaussian's standard deviation of 0.29 meV, which is four spacings of the lower half of the modes. The modes have Bose–Einstein statistics, and the structure is frozen at every temperature. Anharmonicity, the long free paths of sound waves, any electrons' heat and a film's interfaces are left out.", "known_error": "It usually reads low, and it failed its check on changes. For about 35 chalcogenide glasses and films at room temperature, it gave a median of about 0.75 of the measured value, and 0.6 to 1.15 for eight in ten. Most bulk selenides read about 0.7, as did Ge₂Sb₂Te₅, the best-measured film, while one laboratory's films and two Te-rich glasses mostly read high. It followed the changes among bulk Ge–Ga–Se glasses, but among like tellurides it did worse than assuming none. Other temperatures are unchecked, and many such glasses soften or crystallise below 600 K.", "at_300_k_w_per_m_k": 0.154, "along_x_y_and_z_at_300_k_w_per_m_k": [0.155, 0.146, 0.161], "by_temperature_w_per_m_k": {"100 K": 0.144, "150 K": 0.15, "200 K": 0.152, "250 K": 0.153, "300 K": 0.154, "400 K": 0.154, "500 K": 0.155, "600 K": 0.155}}, "notes_on_the_results": {"remarks": ["3 of the 6 melts showed Bragg peaks at first, and ended amorphous only when cooled again, faster.", "1 of the 6 melts ended with crystallites or stacked layers, and is left out."]}, "run_times": ["r²SCAN+rVV10 relaxation, perturbation theory and Allen–Feldman sums in our DFT code (99 atoms): 1,082 s on 16 vCPUs (AMD EPYC)."]}